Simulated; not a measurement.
{"formula": "La7Mo7O30", "space_group": "R-3", "property": "vacancy", "of": {"defect": "Mo vacancy", "charge": 0}, "method": {"name": "r²SCAN+U (U = 2.7 eV on Mo) supercell, relaxed in a fixed cell", "program": "dft"}, "notes": ["Those differ slightly, which adds to the error of any difference between the runs, and can by itself fail a check.", "Only the neutral defect was calculated, though in a crystal with a gap a charged one may cost less.", "An element's sites are numbered in the order in which the structure lists them.", "The remaining notes are on the crystal's structure and ground state.", "The gap in r²SCAN+U may be too narrow, but a U on Mo or W can also open a gap in a crystal that is really a metal.", "r²SCAN+U can choose the wrong magnetic order, or give one to a crystal that really has none."], "caution": "The crystal's structure or ground state is in some doubt; see the notes after the results.", "structure": {"cell": {"a": 17.081, "c": 6.873}, "sites": [["La", "3a", 0, 0, 0], ["La", "18f", 0.0137, 0.2168, 0.3295], ["Mo", "3b", 0, 0, 0.5], ["Mo", "18f", 0.0088, 0.1965, 0.8292], ["O", "18f", 0.0373, 0.9279, 0.3048], ["O", "18f", 0.0421, 0.4224, 0.6622], ["O", "18f", 0.0522, 0.5936, 0.9737], ["O", "18f", 0.0557, 0.8831, 0.9595], ["O", "18f", 0.0952, 0.2391, 0.6397]], "relaxed_in": "r²SCAN+U (U = 2.7 eV on Mo)", "starting_structure": "a calculated one from the Materials Project"}, "values": {"formation_energy_with_its_atom_put_in_its_element_eV": null, "element_as": null, "change_of_net_moment_muB": null}, "ground_state": {"method": "r²SCAN+U", "program": "dft", "energy_above_hull_meV_per_atom": 1, "magnetic_order": "ferromagnetic", "kind_of_order_is_decided_in_this_method": false}, "notes_on_the_results": {"notes": ["Its energy isn't settled. With the atom put back, the supercell doesn't return to the crystal's state, but stays 1.38 eV above it. It changes the moments of atoms over 5.7 Å away by up to 1.7 μB, so the supercell has left the crystal's magnetic state. It changes how the orbitals are filled over 5.7 Å away, so the supercell has left the crystal's state. In a supercell of 88 atoms that repeats every 10.9 Å, the calculation gave 3.47 eV for the vacancy on Mo1, against Mo's fitted energy. Relaxed again without the vacancy, the supercell stays 1.38 eV above the undistorted crystal, so the vacancy is set against the undistorted one, with only 0.05 eV taken off for that. The cell's net moment changed by −6.00 μB. A lone vacancy's energy in this crystal may be very different, so nothing here counts as a value. A learned potential (PET-OMat) gave DFT its first guess. Four further starting structures for DFT, on one of the sites, had a new bond or two between the vacancy's anions. Those gave no clearly lower form.", "The remaining notes are on the crystal's structure and ground state.", "The magnetic order is undecided, since the lowest states are too close to rank with confidence.", "The gap depends on the order: in r²SCAN+U and on the same k-points, another state, with opposed spins and no net moment, has a gap that is 0.07 eV wider."]}, "run_times": {"this_property": ["The learned potential PET-OMat, relaxations of a supercell with a vacancy (87 atoms, 2 defect positions): 3.1 min on 16 vCPUs (AMD EPYC).", "r²SCAN+U relaxation in a fixed cell, 6 runs (87 atoms, 2×2×2 k-mesh, spin-polarised): from 67 s (8 steps) to 6.2 min (13 steps) on 16 vCPUs (AMD EPYC), summing to 22 min.", "r²SCAN+U single point, 4 runs: from 16 s (44 atoms, 16 k-points, spin-polarised) to 73 s (87 atoms, 2×2×2 k-mesh, spin-polarised) on 16 vCPUs (AMD EPYC), summing to 2.3 min.", "r²SCAN+U single point, 2 runs: 53 s (87 atoms, 2×2×2 k-mesh) and 3.7 min (88 atoms, 3×3×3 k-mesh, spin-polarised) on 16 vCPUs (AMD EPYC).", "r²SCAN+U relaxation in a fixed cell (88 atoms, 2×2×2 k-mesh, spin-polarised, 11 steps): 10 min on 16 vCPUs (AMD EPYC).", "Together these used 11 vCPU-hours.", "Its runs, timed or not, include those on the perfect crystal, but not any shared ones behind its element's energy."]}}